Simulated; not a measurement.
{"formula": "Pb4MnS5", "space_group": "I4", "property": "refractive index and optical absorption", "method": {"name": "r²SCAN+rVV10 by independent particles, moved to HSE06's gap, without excitons, local fields, phonons or spin–orbit coupling", "program": "dft", "known_error": "We have no test on magnets, and in our tests on 54 other crystals with direct gaps over 1.2 eV, it missed the refractive index measured below the gap by 3% on average."}, "notes": ["In a magnet one shift for all transitions is crude, and those within an ion's own shell, which colour many such crystals, are missing. If p, d or f levels of Pb form a band edge, spin–orbit coupling mixes them, which can brighten a weak or forbidden transition, though not one that parity forbids, and can shrink the spread between polarisations.", "The onsets share the error of HSE06's gap. In our tests on 44 magnetic insulators of 3d metals, HSE06 missed the measured gap, mostly an edge of absorption, by 0.7 eV on average, and was usually too wide.", "The remaining notes are on the crystal's structure and ground state.", "Without spin–orbit coupling, the gap in r²SCAN+rVV10 of a compound of Pb, Bi or Po can be far wider than the real one, as it is in PbTe and Bi₂Te₃.", "With spin–orbit coupling a gap in r²SCAN+rVV10 is usually too narrow, so it needn't be nearer the real one than the gap without.", "r²SCAN+rVV10 can choose the wrong magnetic order, or give one to a crystal that really has none."], "caution": "Some of these results are doubtful; see the notes after them.", "values": {"refractive_index_at_long_wavelengths": 3.37, "electronic_permittivity": 11.3, "refractive_index_at_589_nm": 4.18, "refractive_index_at_589_nm_by_polarisation": {"across c": 4.2, "along c": 4.14}, "birefringence_at_long_wavelengths": 0.01, "birefringence_at_589_nm": 0.079, "abbe_number": null, "onset_of_direct_absorption_at_1_per_μm_eV": 1.66, "onset_above_band_gap_eV": 0.16, "onset_of_direct_absorption_at_10_per_μm_eV": 2.21, "direct_absorption_at_589_nm_per_μm": 6.5, "efficiency_of_an_ideal_solar_cell_0.5_μm_thick_by_direct_absorption_percent": 25.4}, "structure": {"cell": {"a": 9.136, "c": 5.895}, "sites": [["Pb", "8c", 0.1004, 0.2984, 0], ["Mn", "2a", 0, 0, 0.461], ["S", "2a", 0, 0, 0.0325], ["S", "8c", 0.0972, 0.2659, 0.5088]], "relaxed_in": "r²SCAN+rVV10", "starting_structure": "a calculated one from the Alexandria database"}, "ground_state": {"method": "r²SCAN+rVV10", "program": "dft", "energy_above_hull_meV_per_atom": 38, "magnetic_order": "antiferromagnetic"}, "notes_on_the_results": {"notes": ["Every transition is moved up by 0.39 eV, which makes the least direct gap 1.62 eV, as in HSE06. The band gap in HSE06 is 1.50 eV, and without phonons nothing is absorbed between the two.", "The transition across r²SCAN+rVV10's least direct gap is weak: its Kane energy 2|p|²/m is 0.49 eV, as a mean over polarisations (0.37 across c and 0.74 along c). The first transition at that point whose mean Kane energy is 1 eV or more lies 1.39 eV higher.", "Some polarisation reaches 1 per μm at 1.64 eV, and at 1.77 eV all of them do, a spread of 0.13 eV. By axis, it is first reached at 1.67 eV across c and 1.65 eV along c.", "Up to 9 eV, the mean ε₂, smoothed by 0.1 eV, has a peak of 22 at 3.9 eV.", "Light of 589 nm lies above the direct gap, so the index there is the real part of a complex one, which we haven't tested and which can change fast with the wavelength. The mean index rises by 0.2514 from 656 to 486 nm, for an Abbe number of 12.7, which doesn't count, since the crystal absorbs at or near those wavelengths.", "Sunlight (AM1.5G) offers 28.9 mA/cm² above the band gap of 1.50 eV, of which a film 500 nm thick on a mirror, with no reflection at its front, absorbs 23.0 by direct transitions. With only the radiative loss of a perfect absorber with that gap, a film's efficiency would be 25.4%.", "The order of its spins splits polarisations that the given structure makes alike, so the spread of the onsets is unsure, and the birefringence may owe something to that order.", "Spin–orbit coupling, which is left out, narrows the band gap by an estimated 0.42 eV, and may move the onsets by as much. The absorption at 589 nm could then be much stronger. A solar cell's efficiency could be far from this one.", "The remaining notes are on the crystal's structure and ground state.", "A non-collinear magnetic order, of which none was calculated, is likely to be lower."]}, "run_times": {"this_property": ["HSE06 single point with band energies (20 atoms, 18 k-points, bands at 11 k-points, spin-polarised): 2.3 min on 16 vCPUs (Intel Xeon).", "PBEsol+U single point (20 atoms, 6 k-points, spin-polarised): 7 s on 4 vCPUs (AMD EPYC).", "HSE06 single point (20 atoms, 18 k-points, spin-polarised): 47 s on 16 vCPUs (Intel Xeon).", "r²SCAN+rVV10 single point with independent-particle optics (20 atoms, 96 k-points, 201 bands, k·p interpolation between the k-points, spin-polarised): 2.3 min on 16 vCPUs (AMD EPYC).", "r²SCAN+rVV10 single point with independent-particle optics (20 atoms, 96 k-points, 1 k-point for the optics, 40 empty bands, spin-polarised): 3.4 min on 16 vCPUs (Intel Xeon).", "Together these used 2.4 vCPU-hours."]}}